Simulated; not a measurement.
{"formula": "BeSe", "space_group": "P-3m1", "property": "band gap", "method": {"name": "HSE06, without phonons or spin–orbit coupling, but for the values that name the coupling", "program": "dft", "known_error": "In our tests on 150 semiconductors to which it gave 1 to 4 eV, HSE06 missed the measured gap by 0.3 eV on average, and was up to about 1 eV too narrow in ionic ones."}, "notes": ["The change that spin–orbit coupling makes to the gap is from HSE06 made self-consistent with it.", "In our tests on 16 gaps under 4 eV, HSE06 with the coupling was 0.2 eV narrower than measured on average, and it can be 1 eV narrower in an ionic crystal."], "values": {"band_gap_eV": 3.79, "gap_type": "indirect", "valence_top_at": "Γ", "conduction_bottom_at": "L", "least_direct_gap_eV": 5.14, "least_direct_gap_at": "Γ", "band_gap_with_spin_orbit_eV": 3.64, "least_direct_gap_with_spin_orbit_eV": 4.98}, "measured": ["Measured on BeSe (F-43m): band gap 4.0 eV.", "Measured on BeSe (adamantine, F-43m): band gap 4.3 eV (300 K).", "Measured on BeSe (F-43m): band gap 4.2 eV.", "Measured on BeSe (zincblende, F-43m): smallest direct gap 5.5 eV (direct gap at zone centre)."], "structure": {"cell": {"a": 3.644, "c": 6.414}, "sites": [["Be", "2d", "1/3", "2/3", 0.124], ["Se", "2d", "1/3", "2/3", 0.7634]], "relaxed_in": "r²SCAN+rVV10", "starting_structure": "a calculated one from the Alexandria database"}, "ground_state": {"method": "r²SCAN+rVV10", "program": "dft", "energy_above_hull_meV_per_atom": 110, "band_gap_eV": 3.4, "magnetic_order": "none"}, "notes_on_the_results": {"notes": ["The remaining notes are on the crystal's structure and ground state.", "The crystal's relaxation began in space group C2/m with 4 atoms in the primitive cell, and ended within 0.03 Å of the higher symmetry of space group P-3m1.", "The crystal lies 110 meV per atom above another structure of this formula, one from the Materials Project in space group F-43m."]}, "run_times": {"this_property": ["HSE06 single point with band energies (4 atoms, 75 k-points, bands at 8 k-points): 8 s on 16 vCPUs (AMD EPYC).", "r²SCAN+SOC single point with band energies (4 atoms, 96 k-points, with a search for the band edges over many further k-points): 5 s on 16 vCPUs (AMD EPYC).", "HSE06+SOC single point with band energies (4 atoms, 75 k-points, bands at 2 k-points): 29 s on 16 vCPUs (AMD EPYC).", "r²SCAN single point, 2 runs (4 atoms): 4 s (120 k-points) and 7 s (500 k-points) on 4 vCPUs (AMD EPYC).", "r²SCAN single point with band energies, 3 runs (4 atoms, 120 k-points): from 4 s (bands at 11 k-points) to 8 s (bands at 232 k-points) on 4 vCPUs (AMD EPYC), summing to 19 s.", "Together these used 13 vCPU-minutes."]}}